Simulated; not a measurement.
{"formula": "Bi2MnS4", "space_group": "Fd-3m", "property": "altermagnetism and spin splitting", "method": {"name": "r²SCAN+rVV10", "program": "dft", "known_error": "Its classing of a given order agreed with a second analysis for all 137 antiferromagnets in our tests, so it is as sure as the calculated order and structure."}, "notes": ["The values leave out spin–orbit coupling.", "The remaining notes are on the crystal's structure and ground state.", "Without spin–orbit coupling, the gap in r²SCAN+rVV10 of a compound of Pb, Bi or Po can be far wider than the real one, as it is in PbTe and Bi₂Te₃.", "With spin–orbit coupling a gap in r²SCAN+rVV10 is usually too narrow, so it needn't be nearer the real one than the gap without.", "r²SCAN+rVV10 can choose the wrong magnetic order, or give one to a crystal that really has none."], "caution": "The crystal's structure or ground state is in some doubt; see the notes after the results.", "structure": {"origin_choice": 2, "cell": {"a": 11.227}, "sites": [["Bi", "16c", 0, 0, 0], ["Mn", "8b", 0.375, 0.375, 0.375], ["S", "32e", 0.2505, 0.2505, 0.2505]], "relaxed_in": "r²SCAN+rVV10", "starting_structure": "a calculated one from the Alexandria database"}, "values": {"is_altermagnet": false, "largest_spin_moment_within_a_sphere_μB": 4.18}, "ground_state": {"method": "r²SCAN+rVV10", "program": "dft", "energy_above_hull_meV_per_atom": 49, "magnetic_order": "antiferromagnetic"}, "notes_on_the_results": {"notes": ["In the calculated order, spins are opposed in all of the Mn–Mn pairs at 4.86 Å. The real crystal's pattern can be another.", "It isn't an altermagnet, since an inversion takes one spin's atoms to the other's, which makes the two spins' bands the same at every k-point. None of the orders that were searched is one.", "The remaining notes are on the crystal's structure and ground state.", "Another structure of this formula, one built by analogy with a form of MnSb₂S₄, in space group C2/m, lies 49 meV per atom below the crystal."]}}